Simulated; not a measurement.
{"material": "amorphous Ga₀.₇La₀.₃O₁.₅ on GaN", "family": "amorphous insulators on GaN and silicon carbide", "design": {"channel": "GaN", "host": "Ga", "guest": "La", "share": 0.3, "nitrogen": 0}, "what": "one periodic stack of amorphous Ga₀.₇La₀.₃O₁.₅ and GaN(0001), with two interfaces", "formula": "Ga152La14H18N120O78", "method": "Quenched from the melt with the learned potential PET-MAD, and partly relaxed in r²SCAN with the channel's inner planes held. The barriers use this stack's line-up, HSE06 edges for the channel, and dielectric-dependent PBE0 edges for the vibrating glass. The channel is two mirrored halves, whose backs are capped with hydrogen and face each other across a gap.", "check_against_measurements": {"summary": "Barriers for holes were compared with 18 photoemission values from three groups, mostly of simple oxides on GaN. A change of insulator within one group's values was 0.63 eV off, against 1.03 eV for predicting no change, but among the metal oxides alone it was hardly better than predicting no change. Barriers for electrons failed the same check (1.6 eV off, no better than no change), and oxynitrides, the interface's own dipole and the other properties are unchecked.", "properties": {"barrier for holes": {"bar": "missed, with an error in a change of 0.63 eV, where 0.5 was allowed and predicting no change gives 1.03", "least_change_taken_as_resolved": "0.65 eV"}}, "failed": {"barrier for electrons": "an error in a change of 1.63 eV, against a bar of 0.50 and 1.60 for predicting no change"}}, "known_limit": "Against 12 measured cases on GaN and SiC, ten of this method's conduction edges were within about 0.8 eV, as often high as low. MgO's was about 3 eV too low, and that of an oxide of Al and Ti 1.5 eV too high. So a change in the barrier for electrons between insulators was no better than predicting none.", "caveats": ["By our own rule, a cell is partly crystallised if its cations' strongest Bragg peak is over half a perfect crystal's. Glassy ones have 0.15 to 0.4 of it, and some lie between.", "The hybrid's gaps of these glasses can miss those of real films by about 2 eV either way. Silica's is 9.9 eV against a measured 8.9 (Afanas'ev and Stesmans, 2000), and MgO's barriers on GaN are 2.3 eV for holes and 0.1 for electrons, against a measured 1.2 and 2.8 (Supardan and colleagues, 2019)."], "against_photoemission": "This very pair wasn't compared. In the check's Ga₂O₃ on GaN, the insulator's conduction edge over the channel's valence edge is 0.38 eV below one group's measured value, and the barrier for holes is within 0.1 eV of one group's measured value. This design may miss by another amount.", "quench_ps": 13.8, "partly_crystallised": false, "strongest_bragg_peak_of_the_cations": 0.255, "barriers_ev": {"electrons": 0.859, "holes": 1.053}, "r2scan_gap_at_one_k_point_ev": 2.395, "largest_force_left_ev_angstrom": 0.07, "structure_from_learned_potential": {"lattice_angstrom": [[9.567, 5.524, 0.0], [-9.567, 5.524, 0.0], [0.0, 0.0, 46.595]], "sites_fractional": [["Ga", 0.0045, 0.5024, 0.6035], ["Ga", 0.1625, 0.834, 0.6033], ["Ga", 0.0015, 0.009, 0.6031], ["Ga", 0.1723, 0.3388, 0.6026], ["Ga", 0.3388, 0.6734, 0.6015], ["Ga", 0.3319, 0.1681, 0.5989], ["Ga", 0.5036, 0.5032, 0.6004], ["Ga", 0.673, 0.8387, 0.6041], ["Ga", 0.4965, 0.0011, 0.6009], ["Ga", 0.6662, 0.3335, 0.5994], ["Ga", 0.8302, 0.6655, 0.6027], ["Ga", 0.8298, 0.1699, 0.6001], ["N", 0.1694, 0.6699, 0.5891], ["N", 0.3281, 0.9979, 0.5876], ["N", 0.1666, 0.1714, 0.5878], ["N", 0.3363, 0.5052, 0.5882], ["N", 0.5067, 0.8388, 0.5889], ["N", 0.5002, 0.3358, 0.5871], ["N", 0.6688, 0.6722, 0.5885], ["N", 0.8346, 0.0041, 0.5885], ["N", 0.6622, 0.1659, 0.5867], ["N", 0.8368, 0.5011, 0.5884], ["N", 0.9961, 0.8373, 0.5897], ["N", 0.0033, 0.3361, 0.5893], ["Ga", 0.1669, 0.6671, 0.5469], ["Ga", 0.3322, 0.9988, 0.546], ["Ga", 0.1658, 0.1671, 0.5461], ["Ga", 0.3334, 0.5005, 0.5463], ["Ga", 0.5016, 0.8341, 0.5467], ["Ga", 0.5001, 0.3338, 0.5455], ["Ga", 0.6676, 0.6682, 0.5465], ["Ga", 0.8334, 0.9998, 0.5466], ["Ga", 0.6659, 0.1661, 0.5455], ["Ga", 0.8346, 0.5007, 0.5465], ["Ga", 0.9995, 0.8342, 0.5472], ["Ga", 0.001, 0.3343, 0.5468], ["N", 0.0, 0.5, 0.5327], ["N", 0.1667, 0.8333, 0.5327], ["N", 0.0, 0.0, 0.5327], ["N", 0.1667, 0.3333, 0.5327], ["N", 0.3333, 0.6667, 0.5327], ["N", 0.3333, 0.1667, 0.5327], ["N", 0.5, 0.5, 0.5327], ["N", 0.6667, 0.8333, 0.5327], ["N", 0.5, 0.0, 0.5327], ["N", 0.6667, 0.3333, 0.5327], ["N", 0.8333, 0.6667, 0.5327], ["N", 0.8333, 0.1667, 0.5327], ["Ga", 0.0, 0.5, 0.4907], ["Ga", 0.1667, 0.8333, 0.4907], ["Ga", 0.0, 0.0, 0.4907], ["Ga", 0.1667, 0.3333, 0.4907], ["Ga", 0.3333, 0.6667, 0.4907], ["Ga", 0.3333, 0.1667, 0.4907], ["Ga", 0.5, 0.5, 0.4907], ["Ga", 0.6667, 0.8333, 0.4907], ["Ga", 0.5, 0.0, 0.4907], ["Ga", 0.6667, 0.3333, 0.4907], ["Ga", 0.8333, 0.6667, 0.4907], ["Ga", 0.8333, 0.1667, 0.4907], ["N", 0.1667, 0.6667, 0.4769], ["N", 0.3333, 1.0, 0.4769], ["N", 0.1667, 0.1667, 0.4769], ["N", 0.3333, 0.5, 0.4769], ["N", 0.5, 0.8333, 0.4769], ["N", 0.5, 0.3333, 0.4769], ["N", 0.6667, 0.6667, 0.4769], ["N", 0.8333, 1.0, 0.4769], ["N", 0.6667, 0.1667, 0.4769], ["N", 0.8333, 0.5, 0.4769], ["N", 0.0, 0.8333, 0.4769], ["N", 1.0, 0.3333, 0.4769], ["Ga", 0.1667, 0.6667, 0.4349], ["Ga", 0.3333, 1.0, 0.4349], ["Ga", 0.1667, 0.1667, 0.4349], ["Ga", 0.3333, 0.5, 0.4349], ["Ga", 0.5, 0.8333, 0.4349], ["Ga", 0.5, 0.3333, 0.4349], ["Ga", 0.6667, 0.6667, 0.4349], ["Ga", 0.8333, 1.0, 0.4349], ["Ga", 0.6667, 0.1667, 0.4349], ["Ga", 0.8333, 0.5, 0.4349], ["Ga", 0.0, 0.8333, 0.4349], ["Ga", 1.0, 0.3333, 0.4349], ["N", 0.0, 0.5, 0.4212], ["N", 0.1667, 0.8333, 0.4212], ["N", 0.0, 0.0, 0.4212], ["N", 0.1667, 0.3333, 0.4212], ["N", 0.3333, 0.6667, 0.4212], ["N", 0.3333, 0.1667, 0.4212], ["N", 0.5, 0.5, 0.4212], ["N", 0.6667, 0.8333, 0.4212], ["N", 0.5, 0.0, 0.4212], ["N", 0.6667, 0.3333, 0.4212], ["N", 0.8333, 0.6667, 0.4212], ["N", 0.8333, 0.1667, 0.4212], ["Ga", 0.0, 0.5, 0.3792], ["Ga", 0.1667, 0.8333, 0.3792], ["Ga", 0.0, 0.0, 0.3792], ["Ga", 0.1667, 0.3333, 0.3792], ["Ga", 0.3333, 0.6667, 0.3792], ["Ga", 0.3333, 0.1667, 0.3792], ["Ga", 0.5, 0.5, 0.3792], ["Ga", 0.6667, 0.8333, 0.3792], ["Ga", 0.5, 0.0, 0.3792], ["Ga", 0.6667, 0.3333, 0.3792], ["Ga", 0.8333, 0.6667, 0.3792], ["Ga", 0.8333, 0.1667, 0.3792], ["N", 0.1667, 0.6667, 0.3655], ["N", 0.3333, 1.0, 0.3655], ["N", 0.1667, 0.1667, 0.3655], ["N", 0.3333, 0.5, 0.3655], ["N", 0.5, 0.8333, 0.3655], ["N", 0.5, 0.3333, 0.3655], ["N", 0.6667, 0.6667, 0.3655], ["N", 0.8333, 1.0, 0.3655], ["N", 0.6667, 0.1667, 0.3655], ["N", 0.8333, 0.5, 0.3655], ["N", 0.0, 0.8333, 0.3655], ["N", 1.0, 0.3333, 0.3655], ["H", 0.3333, 1.0, 0.3436], ["H", 0.1667, 0.1667, 0.3436], ["H", 0.3333, 0.5, 0.3436], ["H", 0.5, 0.8333, 0.3436], ["H", 0.6667, 0.6667, 0.3436], ["H", 0.6667, 0.1667, 0.3436], ["H", 0.8333, 0.5, 0.3436], ["H", 0.0, 0.8333, 0.3436], ["H", 1.0, 0.3333, 0.3436], ["Ga", 0.9986, 0.4946, 0.0004], ["Ga", 0.1649, 0.8285, 0.9993], ["Ga", 0.9967, 0.9903, 0.0006], ["Ga", 0.1637, 0.3256, 0.0009], ["Ga", 0.3317, 0.6619, 0.0002], ["Ga", 0.331, 0.1604, 0.999], ["Ga", 0.5006, 0.4955, 0.9989], ["Ga", 0.6636, 0.8265, 0.9973], ["Ga", 0.4972, 0.9923, 0.9996], ["Ga", 0.6662, 0.3272, 0.0026], ["Ga", 0.826, 0.6539, 0.0025], ["Ga", 0.831, 0.1568, 0.002], ["N", 0.1638, 0.6614, 0.0133], ["N", 0.3312, 0.9952, 0.0137], ["N", 0.1643, 0.1601, 0.0135], ["N", 0.3316, 0.4931, 0.0129], ["N", 0.4978, 0.8269, 0.0136], ["N", 0.4975, 0.3273, 0.0135], ["N", 0.6621, 0.6619, 0.0139], ["N", 0.83, 0.9911, 0.0139], ["N", 0.6646, 0.1581, 0.0139], ["N", 0.8345, 0.4917, 0.0156], ["N", 0.9964, 0.8245, 0.0137], ["N", 0.9983, 0.3276, 0.014], ["Ga", 0.1665, 0.6664, 0.0555], ["Ga", 0.3333, 0.9996, 0.0554], ["Ga", 0.1668, 0.1658, 0.0556], ["Ga", 0.3338, 0.4994, 0.0553], ["Ga", 0.5003, 0.8328, 0.0553], ["Ga", 0.4991, 0.3327, 0.0555], ["Ga", 0.6655, 0.6666, 0.0555], ["Ga", 0.8324, 0.9979, 0.0557], ["Ga", 0.666, 0.165, 0.056], ["Ga", 0.8341, 0.4992, 0.0567], ["Ga", 0.0001, 0.8324, 0.0557], ["Ga", 0.0, 0.333, 0.056], ["N", 0.0, 0.5, 0.0695], ["N", 0.1667, 0.8333, 0.0695], ["N", 0.0, 0.0, 0.0695], ["N", 0.1667, 0.3333, 0.0695], ["N", 0.3333, 0.6667, 0.0695], ["N", 0.3333, 0.1667, 0.0695], ["N", 0.5, 0.5, 0.0695], ["N", 0.6667, 0.8333, 0.0695], ["N", 0.5, 0.0, 0.0695], ["N", 0.6667, 0.3333, 0.0695], ["N", 0.8333, 0.6667, 0.0695], ["N", 0.8333, 0.1667, 0.0695], ["Ga", 0.0, 0.5, 0.1115], ["Ga", 0.1667, 0.8333, 0.1115], ["Ga", 0.0, 0.0, 0.1115], ["Ga", 0.1667, 0.3333, 0.1115], ["Ga", 0.3333, 0.6667, 0.1115], ["Ga", 0.3333, 0.1667, 0.1115], ["Ga", 0.5, 0.5, 0.1115], ["Ga", 0.6667, 0.8333, 0.1115], ["Ga", 0.5, 0.0, 0.1115], ["Ga", 0.6667, 0.3333, 0.1115], ["Ga", 0.8333, 0.6667, 0.1115], ["Ga", 0.8333, 0.1667, 0.1115], ["N", 0.1667, 0.6667, 0.1252], ["N", 0.3333, 1.0, 0.1252], ["N", 0.1667, 0.1667, 0.1252], ["N", 0.3333, 0.5, 0.1252], ["N", 0.5, 0.8333, 0.1252], ["N", 0.5, 0.3333, 0.1252], ["N", 0.6667, 0.6667, 0.1252], ["N", 0.8333, 1.0, 0.1252], ["N", 0.6667, 0.1667, 0.1252], ["N", 0.8333, 0.5, 0.1252], ["N", 0.0, 0.8333, 0.1252], ["N", 1.0, 0.3333, 0.1252], ["Ga", 0.1667, 0.6667, 0.1672], ["Ga", 0.3333, 1.0, 0.1672], ["Ga", 0.1667, 0.1667, 0.1672], ["Ga", 0.3333, 0.5, 0.1672], ["Ga", 0.5, 0.8333, 0.1672], ["Ga", 0.5, 0.3333, 0.1672], ["Ga", 0.6667, 0.6667, 0.1672], ["Ga", 0.8333, 1.0, 0.1672], ["Ga", 0.6667, 0.1667, 0.1672], ["Ga", 0.8333, 0.5, 0.1672], ["Ga", 0.0, 0.8333, 0.1672], ["Ga", 1.0, 0.3333, 0.1672], ["N", 0.0, 0.5, 0.181], ["N", 0.1667, 0.8333, 0.181], ["N", 0.0, 0.0, 0.181], ["N", 0.1667, 0.3333, 0.181], ["N", 0.3333, 0.6667, 0.181], ["N", 0.3333, 0.1667, 0.181], ["N", 0.5, 0.5, 0.181], ["N", 0.6667, 0.8333, 0.181], ["N", 0.5, 0.0, 0.181], ["N", 0.6667, 0.3333, 0.181], ["N", 0.8333, 0.6667, 0.181], ["N", 0.8333, 0.1667, 0.181], ["Ga", 0.0, 0.5, 0.223], ["Ga", 0.1667, 0.8333, 0.223], ["Ga", 0.0, 0.0, 0.223], ["Ga", 0.1667, 0.3333, 0.223], ["Ga", 0.3333, 0.6667, 0.223], ["Ga", 0.3333, 0.1667, 0.223], ["Ga", 0.5, 0.5, 0.223], ["Ga", 0.6667, 0.8333, 0.223], ["Ga", 0.5, 0.0, 0.223], ["Ga", 0.6667, 0.3333, 0.223], ["Ga", 0.8333, 0.6667, 0.223], ["Ga", 0.8333, 0.1667, 0.223], ["N", 0.1667, 0.6667, 0.2367], ["N", 0.3333, 1.0, 0.2367], ["N", 0.1667, 0.1667, 0.2367], ["N", 0.3333, 0.5, 0.2367], ["N", 0.5, 0.8333, 0.2367], ["N", 0.5, 0.3333, 0.2367], ["N", 0.6667, 0.6667, 0.2367], ["N", 0.8333, 1.0, 0.2367], ["N", 0.6667, 0.1667, 0.2367], ["N", 0.8333, 0.5, 0.2367], ["N", 0.0, 0.8333, 0.2367], ["N", 1.0, 0.3333, 0.2367], ["H", 0.3333, 1.0, 0.2586], ["H", 0.1667, 0.1667, 0.2586], ["H", 0.3333, 0.5, 0.2586], ["H", 0.5, 0.8333, 0.2586], ["H", 0.6667, 0.6667, 0.2586], ["H", 0.6667, 0.1667, 0.2586], ["H", 0.8333, 0.5, 0.2586], ["H", 0.0, 0.8333, 0.2586], ["H", 1.0, 0.3333, 0.2586], ["O", 0.1109, 0.557, 0.7278], ["O", 0.8056, 0.6128, 0.9645], ["O", 0.5162, 0.5108, 0.6402], ["O", 0.5836, 0.1358, 0.6864], ["La", 0.6793, 0.7048, 0.7857], ["O", 0.2392, 0.9018, 0.846], ["Ga", 0.1918, 0.1769, 0.6621], ["Ga", 0.8578, 0.057, 0.6611], ["O", 0.1202, 0.6009, 0.8341], ["O", 0.5029, 0.4751, 0.9594], ["O", 0.0401, 0.6483, 0.8972], ["O", 0.8009, 0.1635, 0.639], ["O", 0.0027, 0.1269, 0.9068], ["O", 0.9881, 0.0279, 0.85], ["Ga", 0.4321, 0.996, 0.7795], ["O", 0.772, 0.3896, 0.86], ["Ga", 0.5918, 0.5482, 0.7281], ["Ga", 0.7423, 0.4192, 0.7624], ["O", 0.6385, 0.3061, 0.6387], ["O", 0.8013, 0.4463, 0.6811], ["O", 0.7367, 0.5874, 0.9112], ["O", 0.0212, 0.3975, 0.8746], ["O", 0.3956, 0.1431, 0.7748], ["Ga", 0.2632, 0.7744, 0.8244], ["La", 0.8886, 0.5548, 0.8259], ["O", 0.5759, 0.7258, 0.8846], ["O", 0.5467, 0.0345, 0.8099], ["Ga", 0.3502, 0.3475, 0.8501], ["Ga", 0.474, 0.1662, 0.6579], ["La", 0.3706, 0.7073, 0.7306], ["O", 0.4736, 0.9577, 0.7439], ["O", 0.3247, 0.7366, 0.8772], ["O", 0.3006, 0.827, 0.691], ["Ga", 0.3748, 0.5238, 0.6573], ["O", 0.3308, 0.5451, 0.6935], ["O", 0.6887, 0.3324, 0.9631], ["Ga", 0.9438, 0.6119, 0.6609], ["O", 0.9992, 0.469, 0.9585], ["O", 0.717, 0.8699, 0.6438], ["Ga", 0.9085, 0.4654, 0.8889], ["La", 0.8649, 0.165, 0.869], ["O", 0.0937, 0.9088, 0.8951], ["O", 0.2504, 0.4931, 0.9095], ["O", 0.6171, 0.0041, 0.8708], ["O", 0.313, 0.6427, 0.9607], ["O", 0.9203, 0.8013, 0.8044], ["O", 0.4784, 0.9798, 0.9603], ["O", 0.006, 0.7303, 0.6929], ["Ga", 0.0591, 0.4509, 0.7616], ["O", 0.7667, 0.9894, 0.7726], ["O", 0.6466, 0.8247, 0.9587], ["O", 0.2139, 0.0477, 0.6889], ["O", 0.4572, 0.9906, 0.6403], ["La", 0.0471, 0.0685, 0.7271], ["O", 0.9862, 0.9863, 0.9609], ["Ga", 0.9858, 0.1358, 0.9458], ["O", 0.7899, 0.6804, 0.8531], ["La", 0.5403, 0.2049, 0.8789], ["La", 0.1719, 0.0112, 0.8018], ["O", 0.3608, 0.9672, 0.9076], ["O", 0.8013, 0.6211, 0.6415], ["La", 0.4363, 0.1695, 0.7237], ["Ga", 0.0965, 0.0617, 0.8825], ["O", 0.267, 0.4549, 0.8447], ["O", 0.5147, 0.4301, 0.8691], ["O", 0.9605, 0.265, 0.7519], ["Ga", 0.9401, 0.1562, 0.7839], ["O", 0.765, 0.5898, 0.7462], ["La", 0.0202, 0.71, 0.7418], ["O", 0.2347, 0.5362, 0.7769], ["O", 0.5681, 0.6896, 0.7435], ["O", 0.1242, 0.9384, 0.7478], ["O", 0.0846, 0.1309, 0.7779], ["O", 0.145, 0.3134, 0.9592], ["O", 0.5331, 0.3059, 0.9179], ["O", 0.8002, 0.2966, 0.9093], ["O", 0.2727, 0.2076, 0.8786], ["O", 0.8617, 0.1737, 0.8173], ["O", 0.3754, 0.6843, 0.6412], ["Ga", 0.8602, 0.8532, 0.8379], ["O", 0.166, 0.8392, 0.9596], ["Ga", 0.7541, 0.2663, 0.6674], ["La", 0.9532, 0.7728, 0.9324], ["O", 0.8659, 0.2072, 0.6891], ["Ga", 0.4675, 0.3435, 0.7887], ["Ga", 0.4337, 0.847, 0.6648], ["O", 0.3195, 0.1562, 0.6385], ["Ga", 0.202, 0.5421, 0.8716], ["O", 0.4784, 0.382, 0.7468], ["Ga", 0.8256, 0.3094, 0.9473], ["Ga", 0.5235, 0.8178, 0.8581], ["Ga", 0.1673, 0.4912, 0.9435], ["Ga", 0.6832, 0.7898, 0.6811], ["O", 0.4699, 0.5175, 0.8004], ["O", 0.0161, 0.0679, 0.6423], ["O", 0.01, 0.5014, 0.6435], ["Ga", 0.6541, 0.4657, 0.9427], ["O", 0.839, 0.9505, 0.6956], ["O", 0.2547, 0.8401, 0.7878], ["La", 0.4909, 0.8069, 0.9281], ["O", 0.3165, 0.1447, 0.9591], ["O", 0.1143, 0.7971, 0.6414], ["La", 0.3382, 0.327, 0.9253], ["La", 0.7058, 0.077, 0.7268], ["Ga", 0.3277, 0.5513, 0.8101], ["Ga", 0.6438, 0.4724, 0.6644], ["O", 0.3483, 0.2461, 0.8194], ["O", 0.4897, 0.3175, 0.6827], ["Ga", 0.6466, 0.6059, 0.8798], ["O", 0.9304, 0.5, 0.776], ["O", 0.6735, 0.2594, 0.7429], ["Ga", 0.33, 0.9939, 0.9455], ["O", 0.8434, 0.1615, 0.9608], ["O", 0.4172, 0.7413, 0.8229], ["O", 0.6457, 0.6126, 0.6909], ["O", 0.6628, 0.4332, 0.7962], ["O", 0.6974, 0.8636, 0.8283], ["Ga", 0.6927, 0.0094, 0.8082], ["La", 0.0842, 0.4166, 0.6863], ["Ga", 0.2124, 0.833, 0.8839], ["O", 0.2133, 0.3604, 0.6425], ["O", 0.1426, 0.2415, 0.6941], ["O", 0.554, 0.8426, 0.692], ["Ga", 0.172, 0.8725, 0.6773]]}, "structure_after_r2scan": {"lattice_angstrom": [[9.567, 5.524, 0.0], [-9.567, 5.524, 0.0], [0.0, 0.0, 46.595]], "sites_fractional": [["Ga", 0.005, 0.5042, 0.6038], ["Ga", 0.1634, 0.836, 0.6032], ["Ga", 0.0022, 0.011, 0.6033], ["Ga", 0.173, 0.3408, 0.6028], ["Ga", 0.3394, 0.6753, 0.6016], ["Ga", 0.3326, 0.1698, 0.5989], ["Ga", 0.504, 0.5049, 0.6005], ["Ga", 0.6739, 0.8406, 0.6041], ["Ga", 0.4973, 0.0031, 0.601], ["Ga", 0.667, 0.3355, 0.5994], ["Ga", 0.831, 0.6677, 0.6026], ["Ga", 0.8303, 0.1716, 0.6001], ["N", 0.17, 0.6716, 0.589], ["N", 0.3289, 0.9998, 0.5875], ["N", 0.1673, 0.1733, 0.5878], ["N", 0.337, 0.5071, 0.5881], ["N", 0.5074, 0.8407, 0.5888], ["N", 0.501, 0.3378, 0.587], ["N", 0.6693, 0.6738, 0.5884], ["N", 0.8356, 0.006, 0.5884], ["N", 0.6629, 0.1678, 0.5867], ["N", 0.8376, 0.503, 0.5884], ["N", 0.997, 0.8394, 0.5896], ["N", 0.004, 0.3379, 0.5893], ["Ga", 0.167, 0.6673, 0.547], ["Ga", 0.3323, 0.999, 0.5461], ["Ga", 0.1658, 0.1673, 0.5462], ["Ga", 0.3335, 0.5008, 0.5464], ["Ga", 0.5018, 0.8344, 0.5468], ["Ga", 0.5002, 0.3341, 0.5456], ["Ga", 0.6676, 0.6684, 0.5466], ["Ga", 0.8336, 0.0, 0.5467], ["Ga", 0.6658, 0.1663, 0.5456], ["Ga", 0.8348, 0.5009, 0.5466], ["Ga", 0.9995, 0.8345, 0.5473], ["Ga", 0.0012, 0.3347, 0.5469], ["N", 0.0, 0.5, 0.5327], ["N", 0.1667, 0.8333, 0.5327], ["N", 0.0, 0.0, 0.5327], ["N", 0.1667, 0.3333, 0.5327], ["N", 0.3333, 0.6667, 0.5327], ["N", 0.3333, 0.1667, 0.5327], ["N", 0.5, 0.5, 0.5327], ["N", 0.6667, 0.8333, 0.5327], ["N", 0.5, 0.0, 0.5327], ["N", 0.6667, 0.3333, 0.5327], ["N", 0.8333, 0.6667, 0.5327], ["N", 0.8333, 0.1667, 0.5327], ["Ga", 0.0, 0.5, 0.4907], ["Ga", 0.1667, 0.8333, 0.4907], ["Ga", 0.0, 0.0, 0.4907], ["Ga", 0.1667, 0.3333, 0.4907], ["Ga", 0.3333, 0.6667, 0.4907], ["Ga", 0.3333, 0.1667, 0.4907], ["Ga", 0.5, 0.5, 0.4907], ["Ga", 0.6667, 0.8333, 0.4907], ["Ga", 0.5, 0.0, 0.4907], ["Ga", 0.6667, 0.3333, 0.4907], ["Ga", 0.8333, 0.6667, 0.4907], ["Ga", 0.8333, 0.1667, 0.4907], ["N", 0.1667, 0.6667, 0.4769], ["N", 0.3333, 1.0, 0.4769], ["N", 0.1667, 0.1667, 0.4769], ["N", 0.3333, 0.5, 0.4769], ["N", 0.5, 0.8333, 0.4769], ["N", 0.5, 0.3333, 0.4769], ["N", 0.6667, 0.6667, 0.4769], ["N", 0.8333, 1.0, 0.4769], ["N", 0.6667, 0.1667, 0.4769], ["N", 0.8333, 0.5, 0.4769], ["N", 0.0, 0.8333, 0.4769], ["N", 1.0, 0.3333, 0.4769], ["Ga", 0.1667, 0.6667, 0.4349], ["Ga", 0.3333, 1.0, 0.4349], ["Ga", 0.1667, 0.1667, 0.4349], ["Ga", 0.3333, 0.5, 0.4349], ["Ga", 0.5, 0.8333, 0.4349], ["Ga", 0.5, 0.3333, 0.4349], ["Ga", 0.6667, 0.6667, 0.4349], ["Ga", 0.8333, 1.0, 0.4349], ["Ga", 0.6667, 0.1667, 0.4349], ["Ga", 0.8333, 0.5, 0.4349], ["Ga", 0.0, 0.8333, 0.4349], ["Ga", 1.0, 0.3333, 0.4349], ["N", 0.0, 0.5, 0.4212], ["N", 0.1667, 0.8333, 0.4212], ["N", 0.0, 0.0, 0.4212], ["N", 0.1667, 0.3333, 0.4212], ["N", 0.3333, 0.6667, 0.4212], ["N", 0.3333, 0.1667, 0.4212], ["N", 0.5, 0.5, 0.4212], ["N", 0.6667, 0.8333, 0.4212], ["N", 0.5, 0.0, 0.4212], ["N", 0.6667, 0.3333, 0.4212], ["N", 0.8333, 0.6667, 0.4212], ["N", 0.8333, 0.1667, 0.4212], ["Ga", 0.0, 0.5, 0.3792], ["Ga", 0.1667, 0.8333, 0.3792], ["Ga", 0.0, 0.0, 0.3792], ["Ga", 0.1667, 0.3333, 0.3792], ["Ga", 0.3333, 0.6667, 0.3792], ["Ga", 0.3333, 0.1667, 0.3792], ["Ga", 0.5, 0.5, 0.3792], ["Ga", 0.6667, 0.8333, 0.3792], ["Ga", 0.5, 0.0, 0.3792], ["Ga", 0.6667, 0.3333, 0.3792], ["Ga", 0.8333, 0.6667, 0.3792], ["Ga", 0.8333, 0.1667, 0.3792], ["N", 0.1667, 0.6667, 0.3655], ["N", 0.3333, 1.0, 0.3655], ["N", 0.1667, 0.1667, 0.3655], ["N", 0.3333, 0.5, 0.3655], ["N", 0.5, 0.8333, 0.3655], ["N", 0.5, 0.3333, 0.3655], ["N", 0.6667, 0.6667, 0.3655], ["N", 0.8333, 1.0, 0.3655], ["N", 0.6667, 0.1667, 0.3655], ["N", 0.8333, 0.5, 0.3655], ["N", 0.0, 0.8333, 0.3655], ["N", 1.0, 0.3333, 0.3655], ["H", 0.3333, 1.0, 0.3436], ["H", 0.1667, 0.1667, 0.3436], ["H", 0.3333, 0.5, 0.3436], ["H", 0.5, 0.8333, 0.3436], ["H", 0.6667, 0.6667, 0.3436], ["H", 0.6667, 0.1667, 0.3436], ["H", 0.8333, 0.5, 0.3436], ["H", 0.0, 0.8333, 0.3436], ["H", 1.0, 0.3333, 0.3436], ["Ga", 0.0001, 0.4973, 0.0006], ["Ga", 0.1652, 0.8303, 0.9991], ["Ga", 0.9976, 0.9931, 0.0004], ["Ga", 0.1645, 0.3274, 0.0014], ["Ga", 0.3332, 0.6651, 0.001], ["Ga", 0.3324, 0.1614, 0.9995], ["Ga", 0.501, 0.4972, 0.9993], ["Ga", 0.6646, 0.8283, 0.9975], ["Ga", 0.4978, 0.9936, 0.9999], ["Ga", 0.6669, 0.3293, 0.0023], ["Ga", 0.8282, 0.6568, 0.0021], ["Ga", 0.8314, 0.1592, 0.0017], ["N", 0.1644, 0.6639, 0.0136], ["N", 0.3317, 0.996, 0.0139], ["N", 0.1656, 0.162, 0.0136], ["N", 0.3322, 0.495, 0.0133], ["N", 0.4998, 0.8293, 0.014], ["N", 0.4988, 0.3288, 0.0138], ["N", 0.6637, 0.6634, 0.0139], ["N", 0.8311, 0.9939, 0.0138], ["N", 0.6654, 0.1603, 0.0138], ["N", 0.8353, 0.4938, 0.0155], ["N", 0.9975, 0.8274, 0.0136], ["N", 0.9988, 0.3294, 0.0141], ["Ga", 0.1663, 0.6668, 0.0556], ["Ga", 0.3332, 0.9995, 0.0555], ["Ga", 0.1668, 0.1659, 0.0556], ["Ga", 0.3338, 0.4996, 0.0555], ["Ga", 0.5007, 0.8332, 0.0554], ["Ga", 0.4993, 0.3329, 0.0556], ["Ga", 0.6658, 0.6669, 0.0555], ["Ga", 0.8324, 0.9983, 0.0555], ["Ga", 0.6661, 0.1653, 0.0558], ["Ga", 0.8341, 0.4995, 0.0566], ["Ga", 0.0001, 0.8328, 0.0555], ["Ga", 0.9998, 0.3332, 0.056], ["N", 0.0, 0.5, 0.0695], ["N", 0.1667, 0.8333, 0.0695], ["N", 0.0, 0.0, 0.0695], ["N", 0.1667, 0.3333, 0.0695], ["N", 0.3333, 0.6667, 0.0695], ["N", 0.3333, 0.1667, 0.0695], ["N", 0.5, 0.5, 0.0695], ["N", 0.6667, 0.8333, 0.0695], ["N", 0.5, 0.0, 0.0695], ["N", 0.6667, 0.3333, 0.0695], ["N", 0.8333, 0.6667, 0.0695], ["N", 0.8333, 0.1667, 0.0695], ["Ga", 0.0, 0.5, 0.1115], ["Ga", 0.1667, 0.8333, 0.1115], ["Ga", 0.0, 0.0, 0.1115], ["Ga", 0.1667, 0.3333, 0.1115], ["Ga", 0.3333, 0.6667, 0.1115], ["Ga", 0.3333, 0.1667, 0.1115], ["Ga", 0.5, 0.5, 0.1115], ["Ga", 0.6667, 0.8333, 0.1115], ["Ga", 0.5, 0.0, 0.1115], ["Ga", 0.6667, 0.3333, 0.1115], ["Ga", 0.8333, 0.6667, 0.1115], ["Ga", 0.8333, 0.1667, 0.1115], ["N", 0.1667, 0.6667, 0.1252], ["N", 0.3333, 1.0, 0.1252], ["N", 0.1667, 0.1667, 0.1252], ["N", 0.3333, 0.5, 0.1252], ["N", 0.5, 0.8333, 0.1252], ["N", 0.5, 0.3333, 0.1252], ["N", 0.6667, 0.6667, 0.1252], ["N", 0.8333, 1.0, 0.1252], ["N", 0.6667, 0.1667, 0.1252], ["N", 0.8333, 0.5, 0.1252], ["N", 0.0, 0.8333, 0.1252], ["N", 1.0, 0.3333, 0.1252], ["Ga", 0.1667, 0.6667, 0.1672], ["Ga", 0.3333, 1.0, 0.1672], ["Ga", 0.1667, 0.1667, 0.1672], ["Ga", 0.3333, 0.5, 0.1672], ["Ga", 0.5, 0.8333, 0.1672], ["Ga", 0.5, 0.3333, 0.1672], ["Ga", 0.6667, 0.6667, 0.1672], ["Ga", 0.8333, 1.0, 0.1672], ["Ga", 0.6667, 0.1667, 0.1672], ["Ga", 0.8333, 0.5, 0.1672], ["Ga", 0.0, 0.8333, 0.1672], ["Ga", 1.0, 0.3333, 0.1672], ["N", 0.0, 0.5, 0.181], ["N", 0.1667, 0.8333, 0.181], ["N", 0.0, 0.0, 0.181], ["N", 0.1667, 0.3333, 0.181], ["N", 0.3333, 0.6667, 0.181], ["N", 0.3333, 0.1667, 0.181], ["N", 0.5, 0.5, 0.181], ["N", 0.6667, 0.8333, 0.181], ["N", 0.5, 0.0, 0.181], ["N", 0.6667, 0.3333, 0.181], ["N", 0.8333, 0.6667, 0.181], ["N", 0.8333, 0.1667, 0.181], ["Ga", 0.0, 0.5, 0.223], ["Ga", 0.1667, 0.8333, 0.223], ["Ga", 0.0, 0.0, 0.223], ["Ga", 0.1667, 0.3333, 0.223], ["Ga", 0.3333, 0.6667, 0.223], ["Ga", 0.3333, 0.1667, 0.223], ["Ga", 0.5, 0.5, 0.223], ["Ga", 0.6667, 0.8333, 0.223], ["Ga", 0.5, 0.0, 0.223], ["Ga", 0.6667, 0.3333, 0.223], ["Ga", 0.8333, 0.6667, 0.223], ["Ga", 0.8333, 0.1667, 0.223], ["N", 0.1667, 0.6667, 0.2367], ["N", 0.3333, 1.0, 0.2367], ["N", 0.1667, 0.1667, 0.2367], ["N", 0.3333, 0.5, 0.2367], ["N", 0.5, 0.8333, 0.2367], ["N", 0.5, 0.3333, 0.2367], ["N", 0.6667, 0.6667, 0.2367], ["N", 0.8333, 1.0, 0.2367], ["N", 0.6667, 0.1667, 0.2367], ["N", 0.8333, 0.5, 0.2367], ["N", 0.0, 0.8333, 0.2367], ["N", 1.0, 0.3333, 0.2367], ["H", 0.3333, 1.0, 0.2586], ["H", 0.1667, 0.1667, 0.2586], ["H", 0.3333, 0.5, 0.2586], ["H", 0.5, 0.8333, 0.2586], ["H", 0.6667, 0.6667, 0.2586], ["H", 0.6667, 0.1667, 0.2586], ["H", 0.8333, 0.5, 0.2586], ["H", 0.0, 0.8333, 0.2586], ["H", 1.0, 0.3333, 0.2586], ["O", 0.1159, 0.5684, 0.728], ["O", 0.8137, 0.6208, 0.9641], ["O", 0.517, 0.5144, 0.6402], ["O", 0.5846, 0.1425, 0.6863], ["La", 0.6842, 0.7243, 0.7842], ["O", 0.2417, 0.9122, 0.8464], ["Ga", 0.1948, 0.1839, 0.6619], ["Ga", 0.8595, 0.0627, 0.6609], ["O", 0.1043, 0.6142, 0.8307], ["O", 0.5043, 0.4779, 0.9601], ["O", 0.0465, 0.6657, 0.8981], ["O", 0.8005, 0.1668, 0.6389], ["O", 0.009, 0.1396, 0.9066], ["O", 0.9966, 0.0436, 0.8495], ["Ga", 0.4364, 0.0093, 0.7795], ["O", 0.7938, 0.3943, 0.8593], ["Ga", 0.5926, 0.5586, 0.7276], ["Ga", 0.7427, 0.4297, 0.7616], ["O", 0.6395, 0.3101, 0.6386], ["O", 0.8017, 0.4523, 0.681], ["O", 0.7323, 0.602, 0.9119], ["O", 0.048, 0.4166, 0.8779], ["O", 0.4002, 0.1562, 0.7748], ["Ga", 0.2564, 0.7824, 0.8235], ["La", 0.8832, 0.5672, 0.8247], ["O", 0.5717, 0.7296, 0.8835], ["O", 0.5524, 0.0508, 0.8097], ["Ga", 0.3653, 0.3629, 0.8493], ["Ga", 0.4754, 0.172, 0.658], ["La", 0.3729, 0.7192, 0.7301], ["O", 0.4764, 0.9684, 0.7439], ["O", 0.3297, 0.7457, 0.8781], ["O", 0.3013, 0.833, 0.6907], ["Ga", 0.3765, 0.5282, 0.6575], ["O", 0.3339, 0.5519, 0.6936], ["O", 0.6921, 0.3394, 0.963], ["Ga", 0.9446, 0.6167, 0.6609], ["O", 0.0056, 0.4742, 0.959], ["O", 0.7189, 0.8742, 0.6435], ["Ga", 0.9297, 0.4828, 0.8881], ["La", 0.8775, 0.1865, 0.8679], ["O", 0.1098, 0.9325, 0.8969], ["O", 0.2762, 0.5078, 0.9127], ["O", 0.629, 0.0193, 0.8703], ["O", 0.3159, 0.6511, 0.9619], ["O", 0.9212, 0.8165, 0.8038], ["O", 0.4786, 0.9798, 0.9608], ["O", 0.0069, 0.7364, 0.6925], ["Ga", 0.0617, 0.4636, 0.762], ["O", 0.7661, 0.9992, 0.7726], ["O", 0.65, 0.8278, 0.9589], ["O", 0.2164, 0.0546, 0.6883], ["O", 0.4585, 0.9955, 0.6401], ["La", 0.0466, 0.0753, 0.7262], ["O", 0.9888, 0.9943, 0.9607], ["Ga", 0.987, 0.1427, 0.9453], ["O", 0.808, 0.7052, 0.8559], ["La", 0.5605, 0.2217, 0.8788], ["La", 0.1744, 0.0244, 0.8009], ["O", 0.3686, 0.9734, 0.9079], ["O", 0.8029, 0.6257, 0.6413], ["La", 0.4348, 0.1771, 0.7237], ["Ga", 0.1057, 0.0778, 0.8816], ["O", 0.2878, 0.4772, 0.8461], ["O", 0.5404, 0.4411, 0.864], ["O", 0.961, 0.2779, 0.7515], ["Ga", 0.9406, 0.167, 0.7829], ["O", 0.7657, 0.6021, 0.746], ["La", 0.0222, 0.7206, 0.7415], ["O", 0.2361, 0.5456, 0.7776], ["O", 0.5722, 0.7038, 0.7421], ["O", 0.1312, 0.9505, 0.7467], ["O", 0.0816, 0.1371, 0.7765], ["O", 0.1474, 0.3174, 0.9598], ["O", 0.5406, 0.3195, 0.9174], ["O", 0.8122, 0.3148, 0.909], ["O", 0.2823, 0.2278, 0.8785], ["O", 0.8673, 0.185, 0.8169], ["O", 0.376, 0.688, 0.6412], ["Ga", 0.865, 0.8688, 0.8376], ["O", 0.1645, 0.843, 0.9596], ["Ga", 0.7558, 0.2723, 0.6672], ["La", 0.9534, 0.7845, 0.931], ["O", 0.8693, 0.2156, 0.6888], ["Ga", 0.469, 0.3582, 0.7877], ["Ga", 0.4339, 0.8519, 0.6644], ["O", 0.3222, 0.1623, 0.6383], ["Ga", 0.2312, 0.5514, 0.8761], ["O", 0.4783, 0.3931, 0.7461], ["Ga", 0.8309, 0.3197, 0.9471], ["Ga", 0.5274, 0.8318, 0.8577], ["Ga", 0.1751, 0.4964, 0.945], ["Ga", 0.6835, 0.7965, 0.6809], ["O", 0.4782, 0.5372, 0.7998], ["O", 0.018, 0.0734, 0.6422], ["O", 0.0104, 0.5048, 0.6437], ["Ga", 0.6584, 0.4761, 0.9427], ["O", 0.8393, 0.9572, 0.6954], ["O", 0.2581, 0.8559, 0.7873], ["La", 0.4928, 0.8086, 0.9282], ["O", 0.3219, 0.1463, 0.9598], ["O", 0.116, 0.8013, 0.6412], ["La", 0.3386, 0.3212, 0.9268], ["La", 0.708, 0.0889, 0.7268], ["Ga", 0.335, 0.5676, 0.8102], ["Ga", 0.6452, 0.4784, 0.6644], ["O", 0.3413, 0.2621, 0.8173], ["O", 0.4898, 0.3238, 0.6824], ["Ga", 0.6509, 0.6168, 0.8789], ["O", 0.9304, 0.5113, 0.7748], ["O", 0.6736, 0.2701, 0.7421], ["Ga", 0.331, 0.9936, 0.9454], ["O", 0.8452, 0.1687, 0.9605], ["O", 0.4157, 0.7559, 0.8232], ["O", 0.6468, 0.6194, 0.6903], ["O", 0.6622, 0.4405, 0.7956], ["O", 0.6995, 0.8747, 0.8285], ["Ga", 0.6957, 0.0219, 0.8086], ["La", 0.0875, 0.425, 0.6869], ["Ga", 0.2174, 0.8447, 0.884], ["O", 0.2152, 0.365, 0.6425], ["O", 0.1456, 0.249, 0.6938], ["O", 0.5555, 0.8507, 0.6915], ["Ga", 0.1728, 0.8787, 0.677]]}, "definitions": "The barrier for holes is the channel's valence edge less the insulator's, and that for electrons is the insulator's conduction edge less the channel's. By our own rule, the glass's valence edge passes over one filled level for every 20 anions, which in oxides usually puts it 0.2 to 0.7 eV under the highest, and with nitrogen can put it further. Its conduction edge passes over up to as many empty levels that are spread over fewer than ten atoms.", "run_times": ["r²SCAN and HSE06 on the channel's crystal (4 atoms): 11 s on 16 vCPUs (Intel Xeon).", "melt, quench and vibrations of the glass with PET-MAD, 6 runs (110 atoms): 2,266 to 2,457 s each on 4 vCPUs (AMD EPYC).", "r²SCAN relaxation of the glass in the DFT code, 6 runs (110 atoms): 172 to 294 s each on 16 vCPUs (AMD EPYC, Intel Xeon).", "levels of the glass in the DFT code, once with HSE06 and twice with dielectric-dependent PBE0, 6 runs (110 atoms): 344 to 837 s each on 16 vCPUs (AMD EPYC, Intel Xeon).", "melt and quench of the insulator on the channel with PET-MAD, 10 runs (292 atoms): 1,285 to 3,091 s each on 16 vCPUs (AMD EPYC).", "r²SCAN relaxation of the stack in the DFT code, 10 runs (382 atoms): 382 to 869 s each on 16 vCPUs (Intel Xeon)."]}